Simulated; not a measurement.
{"formula": "YNi2Ga3", "space_group": "Cmcm", "property": "relaxed structure and formation energy", "method": {"name": "r²SCAN", "program": "dft", "known_error": "On alloys and other crystals with few anions or none in our tests, it missed measured formation enthalpies by 0.05 eV per atom and volumes by 1.5% on average. Its competing phases and elements may have used any of our builds. Put on one zero, their energies agreed within 0.13 meV per atom in nine of ten, but about one magnetic run in fifty ended in another state."}, "notes": ["A learned potential took the relaxation's first steps, and DFT finished it. No distortion of lower symmetry was looked for, except any that an order of spins or orbitals brings, so the crystal may be unstable against one.", "The hull is built from a list of measured and predicted phases of these elements, in the same method. Most of those were relaxed by a learned potential and then loosely by DFT, which in a few left the potential's cell as it was.", "In our tests the cohesive energies of 22 transition metals missed by 0.4 eV per atom on average, and a compound carries its elements' errors in proportion.", "The states at the Fermi level are averaged over about 0.1 eV.", "A label such as Ga1 counts that element's sites, in the structure's order.", "The formation energy is relative to hcp Y (ferromagnetic in r²SCAN, unlike the real metal; the moments lower that metal by about 40 meV per Y atom), ferromagnetic fcc Ni and α-Ga."], "caution": "Some of these results are doubtful; see the notes after them.", "structure": {"cell": {"a": 9.511, "b": 7.779, "c": 5.099}, "sites": [["Y", "4c", 0, 0.1602, 0.25], ["Ni", "8e", 0.2868, 0, 0], ["Ga", "4c", 0, 0.5499, 0.25], ["Ga", "8g", 0.1836, 0.7805, 0.25]], "relaxed_in": "r²SCAN", "before_relaxation": {"source": "a calculated one from the Alexandria database", "space_group": "Cmcm", "cell": {"a": 9.489, "b": 7.886, "c": 5.188}, "sites": [["Y", "4c", 0, 0.1569, 0.25], ["Ni", "8e", 0.2834, 0, 0], ["Ga", "4c", 0, 0.5423, 0.25], ["Ga", "8g", 0.1793, 0.7806, 0.25]]}}, "values": {"formation_energy_eV_per_atom": -0.582, "energy_above_hull_meV_per_atom": 25, "cohesive_energy_eV_per_atom": 4.24, "band_gap_eV": 0.0, "states_at_fermi_level_per_eV_per_atom": 0.45, "unenhanced_sommerfeld_coefficient_mJ_per_K2_per_mol_of_atoms": 1.07, "density_g_per_cm3": 7.31, "volume_Å3_per_atom": 15.72, "magnetic_order": "none", "dimensions_of_bonding": 3, "is_polar": false, "nearest_neighbours_Å": {"Ni–Ga": 2.35, "Y–Ga": 3.03}, "neighbours": {"Y": "11 Ga at 3.03 to 3.43 Å, 8 Ni (4 at 3.26 and 4 at 3.57 Å) and 2 Y at 3.57 Å", "Ni": "6 Ga (2 at 2.35, 2 at 2.43 and 2 at 2.54 Å), 2 Ni at 2.55 Å and 2 Y at 3.26 Å", "Ga1": "4 Ni at 2.43 Å, 4 Ga (2 at 2.50 and 2 at 2.66 Å) and 3 Y (1 at 3.03 and 2 at 3.40 Å)", "Ga2": "4 Ni (2 at 2.35 and 2 at 2.54 Å), 3 Ga (1 at 2.50 and 2 at 2.88 Å) and 4 Y (2 at 3.12, 1 at 3.15 and 1 at 3.43 Å)"}, "lowest_mixture_of_other_formulas": [{"formula": "Y2Ni3Ga5", "space_group": "Ibam", "share_of_atoms": 0.833, "formation_energy_eV_per_atom": -0.649, "structure_is_from": "Alexandria"}, {"formula": "NiGa", "space_group": "P6/mmm", "share_of_atoms": 0.167, "formation_energy_eV_per_atom": -0.402, "structure_is_by_analogy": true}], "energy_above_that_mixture_meV_per_atom": 25}, "notes_on_the_results": {"notes": ["Another structure of this formula, one from OQMD in space group P6/mmm, lies 17 meV per atom below the crystal. That structure has a formation energy of −0.599 eV per atom and 15.5 Å³ per atom, and is listed with 18 atoms in its primitive cell. On its own mesh of k-points, that structure's gap is zero in r²SCAN.", "The NiGa in the mixture lies 41 meV per atom below a measured form, which is in space group Pm-3m (COD 1523760).", "No lower state came from starting with parallel or opposed spins."]}, "run_times": {"relaxation_and_ground_state": ["The learned potential PET-OMat, first guess at the structure, which DFT may not use (12 atoms): 15 s on 4 vCPUs (AMD EPYC).", "r²SCAN single point, 8 runs (12 atoms): from 13 s (192 k-points, light settings) to 73 s (180 k-points, spin-polarised, light settings) on 4 vCPUs (Intel Xeon), summing to 4.0 min.", "r²SCAN single point, 4 runs: from 9 s (12 atoms, 180 k-points, spin-polarised, light settings) to 35 s (24 atoms, 96 k-points, spin-polarised, light settings) on 16 vCPUs (Intel Xeon), summing to 83 s.", "r²SCAN relaxation (12 atoms, 192 k-points, 6 steps): 18 s on 16 vCPUs (Intel Xeon).", "r²SCAN single point with band energies (12 atoms, 240 k-points, bands at 222 k-points): 13 s on 16 vCPUs (Intel Xeon).", "Together these used 47 vCPU-minutes."]}}